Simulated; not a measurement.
{"series": "Ions by the loss of Br from TaCl₅₋ₙBrₙ, in the gas", "what_changes": "the number of Cl ligands that Br replaces, n", "about": "These values are gathered from the members' own records, and the series may have further members that aren't given here. A pair of members is compared in the methods that have both. The methods disagree on it if two put it in opposite orders, each by more than any stated margin, and it's otherwise too close to tell if one is within that margin. Signs are counted likewise. A percentage is null where the mean size is within the margin. Agreement between methods doesn't show that they're right.", "quantities": [{"quantity": "the threshold at 0 K of dissociative attachment, with the electron on what is lost, in eV", "methods_and_checks": ["A threshold is the least energy that an electron has to bring for the parts at rest, with no barrier or resonance calculated, and a negative one means that the step gives out energy. Single points in PySCF, in a triple-zeta basis with diffuse functions (quadruple zeta for CCSD(T)), on ωB97X-D3(BJ) structures, with a shared spin–orbit shift and, unless the value is vertical, zero-point energy. A member may never have been made. Each ion has the lowest form that any start reached. Other isomers weren't searched for, and may lie lower. Thresholds of attachment aren't checked against measurements."], "members": [{"member": "e⁻ + TaCl4Br → TaCl4 + Br⁻", "ωB97M-V": -0.49, "PBE0-D3(BJ)": -0.29, "r²SCAN-D4": -0.22, "B2GP-PLYP-D3(BJ)": -0.13, "CCSD(T)": -0.35}, {"member": "e⁻ + TaCl3Br2 → TaCl3Br + Br⁻", "ωB97M-V": -0.51, "PBE0-D3(BJ)": -0.31, "r²SCAN-D4": -0.24, "B2GP-PLYP-D3(BJ)": -0.14, "CCSD(T)": -0.37}, {"member": "e⁻ + TaCl2Br3 → TaCl2Br2 + Br⁻", "ωB97M-V": -0.55, "PBE0-D3(BJ)": -0.34, "r²SCAN-D4": -0.27, "B2GP-PLYP-D3(BJ)": -0.16, "CCSD(T)": -0.41}, {"member": "e⁻ + TaClBr4 → TaClBr3 + Br⁻", "ωB97M-V": -0.58, "PBE0-D3(BJ)": -0.36, "r²SCAN-D4": -0.3, "B2GP-PLYP-D3(BJ)": -0.17, "CCSD(T)": -0.44}, {"member": "e⁻ + TaBr5 → TaBr4 + Br⁻", "ωB97M-V": -0.62, "PBE0-D3(BJ)": -0.38, "r²SCAN-D4": -0.33, "B2GP-PLYP-D3(BJ)": -0.2, "CCSD(T)": -0.48}], "agreement": {"margin": 0.05, "all methods": {"on_each_member's_sign": {"agree": 5, "disagree": 0}, "on_each_pair's_order": {"agree": 2, "disagree": 0, "too_close_to_tell": 8}}, "PBE0-D3(BJ) against ωB97M-V": {"on_each_member's_sign": {"agree": 5, "disagree": 0}, "on_each_pair's_order": {"agree": 3, "disagree": 0, "too_close_to_tell": 7}, "mean_difference": 0.214, "mean_absolute_difference_as_percent_of_the_mean_size": 38.9, "mean_absolute_difference_in_changes_between_members_as_percent_of_their_mean_size": 30.3}, "r²SCAN-D4 against ωB97M-V": {"on_each_member's_sign": {"agree": 5, "disagree": 0}, "on_each_pair's_order": {"agree": 5, "disagree": 0, "too_close_to_tell": 5}, "mean_difference": 0.278, "mean_absolute_difference_as_percent_of_the_mean_size": 50.5, "mean_absolute_difference_in_changes_between_members_as_percent_of_their_mean_size": 15.2}, "B2GP-PLYP-D3(BJ) against ωB97M-V": {"on_each_member's_sign": {"agree": 5, "disagree": 0}, "on_each_pair's_order": {"agree": 2, "disagree": 0, "too_close_to_tell": 8}, "mean_difference": 0.39, "mean_absolute_difference_as_percent_of_the_mean_size": 70.9, "mean_absolute_difference_in_changes_between_members_as_percent_of_their_mean_size": 48.5}, "CCSD(T) against ωB97M-V": {"on_each_member's_sign": {"agree": 5, "disagree": 0}, "on_each_pair's_order": {"agree": 6, "disagree": 0, "too_close_to_tell": 4}, "mean_difference": 0.14, "mean_absolute_difference_as_percent_of_the_mean_size": 25.5, "mean_absolute_difference_in_changes_between_members_as_percent_of_their_mean_size": 0.0}}}, {"quantity": "the threshold at 0 K of dissociative ionisation, in eV", "methods_and_checks": ["A threshold is the least energy that an electron has to bring for the parts at rest, with no barrier or resonance calculated, and a negative one means that the step gives out energy. Single points in PySCF, in a triple-zeta basis with diffuse functions (quadruple zeta for CCSD(T)), on ωB97X-D3(BJ) structures, with a shared spin–orbit shift and, unless the value is vertical, zero-point energy. A member may never have been made. Each ion has the lowest form that any start reached. Other isomers weren't searched for, and may lie lower. The check that follows covers only the members that are marked as within it. On 16 measured thresholds of dissociative ionisation (of halomethanes, three hydrides and three carbonyls), ωB97M-V is off by a mean of 0.25 eV (2.1%), which passes the limit of 3% that was set beforehand, as do its trends."], "members": [{"member": "e⁻ + TaCl4Br → TaCl4⁺ + Br + 2 e⁻", "ωB97M-V": 10.0, "PBE0-D3(BJ)": 10.11, "r²SCAN-D4": 10.13, "B2GP-PLYP-D3(BJ)": 10.13, "CCSD(T)": 10.05}, {"member": "e⁻ + TaCl3Br2 → TaCl3Br⁺ + Br + 2 e⁻", "ωB97M-V": 9.92, "PBE0-D3(BJ)": 10.02, "r²SCAN-D4": 10.04, "B2GP-PLYP-D3(BJ)": 10.04, "CCSD(T)": 9.96}, {"member": "e⁻ + TaCl2Br3 → TaCl2Br2⁺ + Br + 2 e⁻", "ωB97M-V": 9.83, "PBE0-D3(BJ)": 9.92, "r²SCAN-D4": 9.94, "B2GP-PLYP-D3(BJ)": 9.93, "CCSD(T)": 9.85}, {"member": "e⁻ + TaClBr4 → TaClBr3⁺ + Br + 2 e⁻", "ωB97M-V": 9.76, "PBE0-D3(BJ)": 9.84, "r²SCAN-D4": 9.85, "B2GP-PLYP-D3(BJ)": 9.84, "CCSD(T)": 9.76}, {"member": "e⁻ + TaBr5 → TaBr4⁺ + Br + 2 e⁻", "ωB97M-V": 9.68, "PBE0-D3(BJ)": 9.76, "r²SCAN-D4": 9.76, "B2GP-PLYP-D3(BJ)": 9.74, "CCSD(T)": 9.66}], "agreement": {"margin": 0.05, "all methods": {"on_each_member's_sign": {"agree": 5, "disagree": 0}, "on_each_pair's_order": {"agree": 10, "disagree": 0}}, "PBE0-D3(BJ) against ωB97M-V": {"on_each_member's_sign": {"agree": 5, "disagree": 0}, "on_each_pair's_order": {"agree": 10, "disagree": 0}, "mean_difference": 0.092, "mean_absolute_difference_as_percent_of_the_mean_size": 0.9, "mean_absolute_difference_in_changes_between_members_as_percent_of_their_mean_size": 10.0}, "r²SCAN-D4 against ωB97M-V": {"on_each_member's_sign": {"agree": 5, "disagree": 0}, "on_each_pair's_order": {"agree": 10, "disagree": 0}, "mean_difference": 0.106, "mean_absolute_difference_as_percent_of_the_mean_size": 1.1, "mean_absolute_difference_in_changes_between_members_as_percent_of_their_mean_size": 16.3}, "B2GP-PLYP-D3(BJ) against ωB97M-V": {"on_each_member's_sign": {"agree": 5, "disagree": 0}, "on_each_pair's_order": {"agree": 10, "disagree": 0}, "mean_difference": 0.098, "mean_absolute_difference_as_percent_of_the_mean_size": 1.0, "mean_absolute_difference_in_changes_between_members_as_percent_of_their_mean_size": 22.5}, "CCSD(T) against ωB97M-V": {"on_each_member's_sign": {"agree": 5, "disagree": 0}, "on_each_pair's_order": {"agree": 10, "disagree": 0}, "mean_difference": 0.018, "mean_absolute_difference_as_percent_of_the_mean_size": 0.3, "mean_absolute_difference_in_changes_between_members_as_percent_of_their_mean_size": 22.5}}}, {"quantity": "the threshold at 0 K of dissociative attachment, with the electron on what remains, in eV", "methods_and_checks": ["A threshold is the least energy that an electron has to bring for the parts at rest, with no barrier or resonance calculated, and a negative one means that the step gives out energy. Single points in PySCF, in a triple-zeta basis with diffuse functions (quadruple zeta for CCSD(T)), on ωB97X-D3(BJ) structures, with a shared spin–orbit shift and, unless the value is vertical, zero-point energy. A member may never have been made. Each ion has the lowest form that any start reached. Other isomers weren't searched for, and may lie lower. Thresholds of attachment aren't checked against measurements."], "members": [{"member": "e⁻ + TaCl4Br → TaCl4⁻ + Br", "note": "The singlet of TaCl4⁻ lies too close to its triplet to be sure of its spin.", "ωB97M-V": 0.82, "PBE0-D3(BJ)": 1.18, "r²SCAN-D4": 1.41, "B2GP-PLYP-D3(BJ)": 1.36, "CCSD(T)": 1.09}, {"member": "e⁻ + TaCl3Br2 → TaCl3Br⁻ + Br", "note": "The singlet of TaCl3Br⁻ lies too close to its triplet to be sure of its spin.", "ωB97M-V": 0.71, "PBE0-D3(BJ)": 1.09, "r²SCAN-D4": 1.31, "B2GP-PLYP-D3(BJ)": 1.29, "CCSD(T)": 0.99}, {"member": "e⁻ + TaCl2Br3 → TaCl2Br2⁻ + Br", "ωB97M-V": 0.6, "PBE0-D3(BJ)": 0.99, "r²SCAN-D4": 1.2, "B2GP-PLYP-D3(BJ)": 1.2, "CCSD(T)": 0.87}, {"member": "e⁻ + TaClBr4 → TaClBr3⁻ + Br", "ωB97M-V": 0.5, "PBE0-D3(BJ)": 0.91, "r²SCAN-D4": 1.12, "B2GP-PLYP-D3(BJ)": 1.14, "CCSD(T)": 0.78}, {"member": "e⁻ + TaBr5 → TaBr4⁻ + Br", "note": "CCSD(T) is unsure, since its triples move it by 0.61 eV for this value.", "ωB97M-V": 0.39, "PBE0-D3(BJ)": 0.82, "r²SCAN-D4": 1.02, "B2GP-PLYP-D3(BJ)": 1.07, "CCSD(T)": 0.67}], "agreement": {"margin": 0.05, "all methods": {"on_each_member's_sign": {"agree": 5, "disagree": 0}, "on_each_pair's_order": {"agree": 10, "disagree": 0}}, "PBE0-D3(BJ) against ωB97M-V": {"on_each_member's_sign": {"agree": 5, "disagree": 0}, "on_each_pair's_order": {"agree": 10, "disagree": 0}, "mean_difference": 0.394, "mean_absolute_difference_as_percent_of_the_mean_size": 65.2, "mean_absolute_difference_in_changes_between_members_as_percent_of_their_mean_size": 15.9}, "r²SCAN-D4 against ωB97M-V": {"on_each_member's_sign": {"agree": 5, "disagree": 0}, "on_each_pair's_order": {"agree": 10, "disagree": 0}, "mean_difference": 0.608, "mean_absolute_difference_as_percent_of_the_mean_size": 100.7, "mean_absolute_difference_in_changes_between_members_as_percent_of_their_mean_size": 9.3}, "B2GP-PLYP-D3(BJ) against ωB97M-V": {"on_each_member's_sign": {"agree": 5, "disagree": 0}, "on_each_pair's_order": {"agree": 10, "disagree": 0}, "mean_difference": 0.608, "mean_absolute_difference_as_percent_of_the_mean_size": 100.7, "mean_absolute_difference_in_changes_between_members_as_percent_of_their_mean_size": 31.8}, "CCSD(T) against ωB97M-V": {"on_each_member's_sign": {"agree": 5, "disagree": 0}, "on_each_pair's_order": {"agree": 10, "disagree": 0}, "mean_difference": 0.276, "mean_absolute_difference_as_percent_of_the_mean_size": 45.7, "mean_absolute_difference_in_changes_between_members_as_percent_of_their_mean_size": 2.8}}}]}